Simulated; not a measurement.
{"formula": "C4H10Bi", "space_group": "P2_1/c", "property": "Bader charges", "method": {"name": "r²SCAN+rVV10, with Bader's analysis of the density", "program": "our DFT code", "known_error": "In our tests on over 100 crystals, our DFT code's and VASP's mean charges of an element differed by 0.01 e in the median, and by about 0.3 e at most, in perchlorates, where our DFT code's match a calculation with all the electrons."}, "notes": ["Sites are numbered by element in the order of the structure's list, and are given only where an element's atoms differ by 0.05 e or more.", "A Bader charge is not an oxidation state: in a salt it's usually smaller, and in an alloy it also counts how the atoms share the space.", "Our own script averages the atoms' charges, and gives any maximum of the density on a bond between two like atoms of a non-metal or metalloid to those atoms.", "The values leave out spin–orbit coupling.", "The remaining notes are on the crystal's structure and ground state.", "Without spin–orbit coupling, the gap in r²SCAN+rVV10 of a compound of Pb, Bi or Po can be far wider than the real one, as it is in PbTe and Bi₂Te₃.", "With spin–orbit coupling a gap in r²SCAN+rVV10 is usually too narrow, so it needn't be nearer the real one than the gap without."], "structure": {"cell": {"a": 9.316, "b": 7.007, "c": 9.564, "beta": 113.25}, "sites": [["C", "4e", 0.1294, 0.1148, 0.3689], ["C", "4e", 0.1646, 0.6192, 0.4985], ["C", "4e", 0.223, 0.1039, 0.5392], ["C", "4e", 0.3022, 0.672, 0.4592], ["Bi", "4e", 0.4423, 0.5838, 0.1135], ["H", "4e", 0.0193, 0.1924, 0.3415], ["H", "4e", 0.0811, 0.7365, 0.476], ["H", "4e", 0.0984, 0.5265, 0.8175], ["H", "4e", 0.1003, 0.4972, 0.4318], ["H", "4e", 0.1549, 0.0428, 0.5988], ["H", "4e", 0.1938, 0.1881, 0.3109], ["H", "4e", 0.2023, 0.5802, 0.6185], ["H", "4e", 0.264, 0.2439, 0.5886], ["H", "4e", 0.2654, 0.7175, 0.3409], ["H", "4e", 0.3834, 0.5529, 0.4781]], "relaxed_in": "r²SCAN+rVV10", "starting_structure": "a measured one from the Crystallography Open Database"}, "values": {"mean_charges_e": {"C": -0.15, "Bi": 0.58, "H": 0.0}, "charges_of_unlike_sites_e": {"C1": 0.0, "C2": -0.01, "C3": -0.3, "C4": -0.3}, "mean_basin_volumes_Å3": {"C": 10.3, "Bi": 35.6, "H": 6.6}}, "ground_state": {"method": "r²SCAN+rVV10", "program": "our DFT code", "energy_above_hull_meV_per_atom": 133, "magnetic_order": "none"}, "notes_on_the_results": {"notes": ["The remaining notes are on the crystal's structure and ground state.", "Its volume ends 8% smaller than in the measured structure from which it began. The calculation leaves out thermal and zero-point expansion."]}, "run_times": {"this_property": ["Our DFT code, r²SCAN+rVV10 single point with Bader charges (60 atoms, 72 k-points): 21 s on 16 vCPUs (AMD EPYC)."]}}